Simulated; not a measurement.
{"formula": "Ta6Nb5Pt", "space_group": "Immm", "property": "relaxed structure and formation energy", "method": {"name": "r²SCAN", "program": "dft", "known_error": "On alloys and other crystals with few anions or none in our tests, it missed measured formation enthalpies by 0.05 eV per atom and volumes by 1.5% on average. Its competing phases and elements may have used any of our builds. Put on one zero, their energies agreed within 0.13 meV per atom in nine of ten, but about one magnetic run in fifty ended in another state."}, "notes": ["A learned potential took the relaxation's first steps, and DFT finished it. No distortion of lower symmetry was looked for, except any that an order of spins or orbitals brings, so the crystal may be unstable against one.", "The values with spin–orbit coupling rest on a further run, with no atom moved. All the others leave it out.", "The hull is built from a list of measured and predicted phases of these elements, in the same method. Most of those were relaxed by a learned potential and then loosely by DFT, which in a few left the potential's cell as it was.", "In our tests the cohesive energies of 22 transition metals missed by 0.4 eV per atom on average, and a compound carries its elements' errors in proportion.", "The states at the Fermi level are averaged over about 0.1 eV.", "A label such as Ta1 counts that element's sites, in the structure's order.", "The formation energy is relative to bcc Ta, bcc Nb and fcc Pt.", "Our list of phases has no other structure of this formula, so none was compared."], "structure": {"cell": {"a": 4.686, "b": 6.552, "c": 13.8}, "sites": [["Ta", "4g", 0, 0.2483, 0], ["Ta", "8l", 0, 0.2519, 0.3326], ["Nb", "2b", 0, 0.5, 0.5], ["Nb", "4i", 0, 0, 0.1656], ["Nb", "4j", 0.5, 0, 0.3347], ["Pt", "2c", 0.5, 0.5, 0]], "relaxed_in": "r²SCAN", "before_relaxation": {"source": "a calculated one from the Alexandria database", "space_group": "Immm", "cell": {"a": 4.696, "b": 6.589, "c": 13.883}, "sites": [["Ta", "4g", 0, 0.2477, 0], ["Ta", "8l", 0, 0.2519, 0.3325], ["Nb", "2b", 0, 0.5, 0.5], ["Nb", "4i", 0, 0, 0.1657], ["Nb", "4j", 0.5, 0, 0.3347], ["Pt", "2c", 0.5, 0.5, 0]]}}, "values": {"formation_energy_eV_per_atom": -0.165, "energy_above_hull_meV_per_atom": 10, "cohesive_energy_eV_per_atom": 7.3, "band_gap_eV": 0.0, "states_at_fermi_level_per_eV_per_atom": 0.88, "unenhanced_sommerfeld_coefficient_mJ_per_K2_per_mol_of_atoms": 2.08, "density_g_per_cm3": 13.68, "volume_Å3_per_atom": 17.65, "magnetic_order": "none", "formation_energy_with_spin_orbit_eV_per_atom": -0.17, "band_gap_with_spin_orbit_eV": 0.0, "states_at_fermi_level_with_spin_orbit_per_eV_per_atom": 0.89, "dimensions_of_bonding": 3, "is_polar": false, "nearest_neighbours_Å": {"Ta–Nb": 2.8, "Ta–Pt": 2.84}, "neighbours": {"Ta1": "6 Nb (2 at 2.80, 2 at 2.81 and 2 at 2.85 Å), 2 Pt at 2.86 Å and 6 Ta (1 at 3.25, 4 at 3.29 and 1 at 3.30 Å)", "Ta2": "7 Nb at 2.82 to 2.87 Å, 1 Pt at 2.84 Å and 6 Ta at 3.25 to 3.30 Å", "Nb1": "8 Ta (4 at 2.83 and 4 at 2.85 Å), 4 Nb at 3.27 Å and 2 Pt at 3.28 Å", "Nb2": "8 Ta (2 at 2.80, 2 at 2.83 and 4 at 2.85 Å) and 6 Nb (2 at 3.27, 2 at 3.28 and 2 at 3.31 Å)", "Nb3": "8 Ta (2 at 2.81, 2 at 2.82 and 4 at 2.87 Å), 2 Pt at 3.27 Å and 4 Nb (2 at 3.28 and 2 at 3.31 Å)", "Pt": "8 Ta (4 at 2.84 and 4 at 2.86 Å) and 6 Nb (4 at 3.27 and 2 at 3.28 Å)"}, "lowest_mixture_of_other_formulas": [{"formula": "Ta4Nb4Pt", "space_group": "I4/mmm", "share_of_atoms": 0.75, "formation_energy_eV_per_atom": -0.23, "structure_is_by_analogy": true}, {"formula": "Ta2Nb3", "space_group": "C2/m", "share_of_atoms": 0.139, "formation_energy_eV_per_atom": -0.005, "structure_is_by_analogy": true}, {"formula": "Ta", "space_group": "P-42_1m", "share_of_atoms": 0.111, "formation_energy_eV_per_atom": -0.01, "lies_below_the_elements_reference": true, "structure_is_from": "the Materials Project"}], "energy_above_that_mixture_meV_per_atom": 10}, "notes_on_the_results": {"notes": ["The relaxed crystal is itself among the listed phases, one from Alexandria.", "No lower state came from starting with parallel or opposed spins."]}, "run_times": {"relaxation_and_ground_state": ["The learned potential PET-MAD, first guess at the structure, which DFT may not use (12 atoms): 13 s on 4 vCPUs (Intel Xeon).", "r²SCAN single point, 18 runs (12 atoms): from 13 s (48 k-points, spin-polarised) to 38 s (160 k-points, spin-polarised, light settings) on 4 vCPUs (AMD EPYC), summing to 6.6 min.", "r²SCAN single point, 2 runs: 10 s (12 atoms, 432 k-points) and 21 s (24 atoms, 80 k-points, spin-polarised, light settings) on 16 vCPUs (AMD EPYC).", "r²SCAN relaxation, 2 runs (12 atoms): 16 s (432 k-points, 4 steps) and 17 s (200 k-points, 6 steps) on 16 vCPUs (AMD EPYC).", "r²SCAN single point with band energies (12 atoms, 192 k-points, bands at 175 k-points): 16 s on 16 vCPUs (AMD EPYC).", "r²SCAN single point with density of states (12 atoms, 135 k-points, 1,080-point k-mesh for the density of states): 11 s on 16 vCPUs (AMD EPYC).", "r²SCAN+SOC single point with density of states (12 atoms, 135 k-points, 1,080-point k-mesh for the density of states): 37 s on 16 vCPUs (AMD EPYC).", "Together these used 61 vCPU-minutes."]}}